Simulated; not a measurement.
{"formula": "BaSe2F10", "space_group": "C2/c", "property": "band gap", "method": {"name": "HSE06, without phonons or spin–orbit coupling, but for the values that name the coupling", "program": "dft"}, "notes": ["HSE06's band edges were sought on its k-mesh, at points where the ground state's bands lie at or near their edges, and where its own levels pointed to a narrower gap. So a place that symmetry doesn't fix is usually taken from those bands, and is only rough.", "Coordinates of k are in the reciprocal axes of the conventional cell."], "values": {"band_gap_eV": 6.42, "gap_type": "indirect", "valence_top_at": "near k = (0, 0.11, 0)", "conduction_bottom_at": "near k = (1, 0.3, 0)", "least_direct_gap_eV": 6.54, "least_direct_gap_at": "near k = (0.78, 0.3, −0.16)", "band_gap_with_spin_orbit_eV": 6.4}, "structure": {"cell": {"a": 16.616, "b": 4.703, "c": 10.054, "beta": 112.97}, "sites": [["Ba", "4e", 0, 0.0431, 0.25], ["Se", "8f", 0.1563, 0.4237, 0.5705], ["F", "8f", 0.058, 0.2469, 0.5496], ["F", "8f", 0.0783, 0.4422, 0.8786], ["F", "8f", 0.112, 0.2989, 0.1521], ["F", "8f", 0.1699, 0.0979, 0.4744], ["F", "8f", 0.1985, 0.2433, 0.7399]], "relaxed_in": "r²SCAN+rVV10", "starting_structure": "a guess, made by putting other elements into another crystal's structure, and relaxing or resizing it with learned potentials"}, "ground_state": {"method": "r²SCAN+rVV10", "program": "dft", "energy_above_hull_meV_per_atom": 0, "band_gap_eV": 5.26, "magnetic_order": "none"}, "notes_on_the_results": {"notes": ["The gap with spin–orbit coupling is HSE06's, less the 0.02 eV that the coupling takes from the gap in r²SCAN on this structure."], "on_the_method": {"known_error": "In our tests on 19 halides to which it gave over 6 eV, HSE06 was 2 eV narrower than the measured gap on average."}}, "run_times": {"this_property": ["HSE06 single point with band energies (26 atoms, 16 k-points, bands at 6 k-points): 43 s on 16 vCPUs (AMD EPYC).", "r²SCAN single point (26 atoms, 36 k-points): 15 s on 4 vCPUs (AMD EPYC).", "r²SCAN single point (26 atoms, 108 k-points): 12 s on 16 vCPUs (AMD EPYC).", "r²SCAN single point with band energies, 3 runs (26 atoms, 36 k-points): from 9 s (bands at 15 k-points) to 17 s (bands at 66 k-points) on 16 vCPUs (AMD EPYC), summing to 37 s.", "r²SCAN+SOC single point with band energies (26 atoms, 36 k-points, with a search for the band edges over many further k-points): 29 s on 16 vCPUs (AMD EPYC).", "Together these used 33 vCPU-minutes.", "Of these, the runs added for a study of the band edges with spin–orbit coupling (methods run: r²SCAN, r²SCAN+SOC) used 22 vCPU-minutes.", "A calculation may also rest on runs that weren't added for it."]}}